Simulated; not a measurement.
{"formula": "AgCuTiS3", "space_group": "P2_1/m", "property": "electric field gradients and quadrupole couplings", "method": {"name": "r²SCAN", "program": "dft", "known_error": "In our tests on 74 crystals, 83 quadrupole couplings of various elements lay typically 10% from the measured ones, and within 25% four times in five, though small ones can be far off."}, "notes": ["The gradients are for atoms at rest. Vzz is the tensor's principal value of largest size. A coupling is the size of eQVzz/h, for the isotope's tabulated quadrupole moment Q (Stone, IAEA, INDC(NDS)-0833, 2021). A site's number counts its element's sites in the structure's order.", "The remaining notes are on the crystal's structure and ground state.", "r²SCAN puts Cu's and Ag's filled d levels too high, so such a compound's gap is typically 0.6 to 1.1 eV too narrow, and can close."], "caution": "Some of these results are doubtful; see the notes after them.", "structure": {"cell": {"a": 7.037, "b": 3.552, "c": 9.198, "beta": 107.45}, "sites": [["Ag", "2e", 0.1257, 0.25, 0.129], ["Cu", "2e", 0.8728, 0.25, 0.4253], ["Ti", "2e", 0.352, 0.25, 0.8056], ["S", "2e", 0.0031, 0.25, 0.6892], ["S", "2e", 0.5411, 0.25, 0.326], ["S", "2e", 0.6933, 0.25, 1.0071]], "relaxed_in": "r²SCAN", "starting_structure": "a calculated one from the Alexandria database"}, "values": {"sites": {"Ag": {"Vzz_1e21_V_per_m2": 4.52, "asymmetry": 0.6}, "Cu": {"Vzz_1e21_V_per_m2": -1.34, "asymmetry": 0.15, "Vzz_axis": "along c", "isotope": "63Cu", "quadrupole_coupling_size_MHz": 7.14, "highest_NQR_line_MHz": 3.58}, "Ti": {"Vzz_1e21_V_per_m2": -2.41, "asymmetry": 0.54, "isotope": "49Ti", "quadrupole_coupling_size_MHz": 14.4, "highest_NQR_line_MHz": 2.99}, "S1": {"Vzz_1e21_V_per_m2": 4.46, "asymmetry": 0.93, "isotope": "33S", "quadrupole_coupling_size_MHz": 7.49, "highest_NQR_line_MHz": 4.25}, "S2": {"Vzz_1e21_V_per_m2": 5.13, "asymmetry": 0.14, "isotope": "33S", "quadrupole_coupling_size_MHz": 8.62, "highest_NQR_line_MHz": 4.32}, "S3": {"Vzz_1e21_V_per_m2": 2.3, "asymmetry": 0.94, "isotope": "33S", "quadrupole_coupling_size_MHz": 3.85, "highest_NQR_line_MHz": 2.19}}}, "ground_state": {"method": "r²SCAN", "program": "dft", "energy_above_hull_meV_per_atom": 40, "magnetic_order": "none"}, "notes_on_the_results": {"notes": ["By Löwdin's projections, Cu's d orbitals hold 9.72 electrons, and dxy + dx²−y² − (dxz + dyz)/2 − dz² is −0.02, with z along the axis of Vzz. These counts move charge from anions to cations, so they compare only between sites with like neighbours, and to about 0.03 electron. A positive imbalance makes Vzz more positive, but uneven p orbitals, which aren't counted, often outweigh it.", "Where the asymmetry is near 1, Vzz's sign and axis say little."]}, "run_times": {"this_property": ["r²SCAN single point with electric field gradients (12 atoms, 168 k-points): 21 s on 4 vCPUs (AMD EPYC).", "r²SCAN single point (12 atoms, 168 k-points): 29 s on 4 vCPUs (AMD EPYC).", "Together these used 3.3 vCPU-minutes."]}}